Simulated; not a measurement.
{"film": "amorphous In–Ga–Zn oxide (In:Ga:Zn = 3:2:1)", "atoms_in_a_cell": {"In": 36, "Ga": 24, "Zn": 12, "O": 102}, "method": "Plane-wave PAW calculations in our DFT code, on periodic amorphous cells of about 72 metal atoms, which a learned potential quenched and r²SCAN relaxed. The other methods are single points there, and the nuclei are at rest. DD-PBE0 has 1/ε∞ of exact exchange, and HISS is a double range-separated hybrid. DD-RSH-CAM has Thomas and Fermi's range here, counting the d shells, which isn't fitted to ε(q) as the published method's is. In the gaps that share is 0.267 and that range 1.28 Å⁻¹, while for ε∞ DD-PBE0's share is 1.11 over r²SCAN's ε∞ of the cell. The structures are from the one k-point (¼, ¼, ¼), and the levels and masses from a 2×2×2 mesh that includes Γ. Permittivities are by perturbation theory, with the field on a shifted 2×2×2 mesh. The middle of the smooth cutoff is at 540 eV, or 510 in the hybrids and 570 in TASK, and the ageing's trials were at 330.", "film's_making": "The film is modelled by 8 cubic, periodic and stoichiometric cells of 174 atoms, with no surface and no hydrogen of their own. A learned potential cooled each from a melt, at 10 K/ps from 1,900 to 700 K, at no pressure. r²SCAN relaxed the cells to zero pressure, though a cube keeps a shear stress of about 1 GPa, and aged them: it put a vacancy (neutral, and +2) or a proton at each O, or a hydride beside each metal atom, relaxed, undid that and relaxed again, and kept any form that was over 0.04 eV lower with no O–O or metal–metal bond. A wider search can still find lower ones. A sputtered or ALD film isn't made so, and its structure may differ.", "definitions": "The gap is from the highest filled level to the lowest empty one. The former is a localised tail state, so it isn't a Tauc gap. An edge's zero is the electrostatic potential within 0.5 Å of the O nuclei, less the free atom's, as a mean. It depends on the PAW datasets, so only changes between films in one method mean anything. Those aren't band offsets, since the zero moves with O's neighbours, as a core level does. The mass is the mean of three at the conduction band's minimum, with no carriers. The ions' part is harmonic and at fixed strain, and one soft mode can raise it greatly, so a film's is its cells' median. A metal atom is bonded to each O within 2.65 Å for In, 2.4 for Ga and 2.5 for Zn. The number of atoms that a state is spread over is the inverse of the sum of their shares' squares. Bragg strength is the mean of the three largest |⟨exp(ik·r)⟩|², and crystal-like atoms are counted by Steinhardt's q₆, each for the more ordered of the cations and the anions. A cell that passed 0.35 or 25% was dropped.", "known_errors": "In one cell of InGaZnO₄, Γ alone gave gaps within 0.05 eV (1.1%) of this mesh's in r²SCAN, TASK, HSE06, PBE0, DD-RSH-CAM and G₀W₀, and finer meshes raised r²SCAN's ε∞ by 0.4%. G₀W₀'s gap there, at Γ, was 21% wider from HSE06 than from r²SCAN. Before any ageing, eight cells of InGaZnO₄ that were three times as large had mean gaps at Γ 11 ± 4% narrower in r²SCAN and 7 ± 2% in HSE06 than eight of this size (with standard errors). So the gap isn't converged in size, probably since a larger cell holds a deeper tail state. In r²SCAN those cells were 1.3 ± 0.8% denser, and their mean bonds 0.1 to 0.2% longer. For ten cells drawn at random across the films, r²SCAN in VASP (at 600 eV, with its own PAW datasets) gave gaps at Γ 1.2 to 2.7% narrower than our DFT code's, and pressures of 0.8 to 1.1 GPa, which our DFT code's stiffnesses turn into 0.8 to 1.2% more volume. With harder datasets, at 750 eV and Γ alone, one of them had −0.6 GPa.", "lab_check": "Against measured films, r²SCAN's densities of InGaZnO₄, In₂O₃ and Ga₂O₃ were 2.3% off and the peaks of six bond lengths 0.9% (root mean squares), within our bars of 5 and 2%. Ten measured gaps, of eight compositions from In:Ga:Zn 1:0:1 to Ga₂O₃, were compared with the nearest of ours. On average HSE06's were 21% too narrow, which misses our bar of 15%, r²SCAN's 56%, TASK's 25% and those of G₀W₀ on r²SCAN 6%, while HISS's were 8% too wide, DD-PBE0's 9% and DD-RSH-CAM's 34%. A measured gap is an extrapolated onset, which leaves out the tail states that set these. HSE06's changes with composition were off by 18% of the measured changes (0.14 eV), within our bar of 50%. With no bar set, for InGaZnO₄ and Ga₂O₃ the root of DD-PBE0's ε∞ was 3 to 5% under the refractive index at 620 to 980 nm, and that ε∞ with the ions' part was 1 and 10% over the static permittivity. The masses and edges weren't checked.", "cell": 2, "structure_in_r²SCAN": {"cube's_side_Å": 13.0751, "positions_Å": ["In 1.161 7.937 3.825", "In 5.468 1.681 8.898", "In 0.669 11.517 4.810", "In 5.569 2.035 5.737", "In 10.743 12.574 6.189", "In 5.592 4.467 1.320", "In 9.715 4.616 8.698", "In 10.567 8.076 8.561", "In 3.511 12.400 7.552", "In 10.354 12.419 12.233", "In 7.509 12.568 7.235", "In 0.765 7.285 9.958", "In 2.965 6.432 6.990", "In 6.758 9.129 2.992", "In 12.583 10.263 1.581", "In 0.426 3.902 8.796", "In 12.566 6.573 6.429", "In 7.079 12.106 1.046", "In 12.020 9.782 11.060", "In 10.933 12.926 2.400", "In 8.681 6.358 6.288", "In 7.808 7.429 0.375", "In 12.618 0.105 9.789", "In 2.373 1.797 10.377", "In 8.111 1.066 3.572", "In 2.105 9.196 12.457", "In 10.224 6.989 3.206", "In 12.205 2.365 0.667", "In 5.694 9.594 12.077", "In 0.001 4.928 2.805", "In 0.051 10.029 7.723", "In 5.519 11.708 4.689", "In 8.160 1.906 0.593", "In 3.754 12.658 12.594", "In 5.049 9.555 7.893", "In 9.368 4.728 0.873", "Ga 11.745 3.552 6.020", "Ga 9.595 9.639 1.715", "Ga 3.996 4.531 9.623", "Ga 2.107 10.900 9.948", "Ga 9.698 1.034 9.028", "Ga 10.924 6.303 11.580", "Ga 3.041 9.458 5.750", "Ga 8.077 9.758 6.532", "Ga 5.388 6.303 4.626", "Ga 7.306 7.397 9.721", "Ga 3.656 4.154 3.810", "Ga 1.692 12.959 2.145", "Ga 12.973 1.339 4.111", "Ga 4.488 7.742 1.591", "Ga 8.586 9.532 11.240", "Ga 3.049 5.873 12.406", "Ga 3.361 10.344 2.723", "Ga 11.465 9.473 4.617", "Ga 4.072 7.489 10.064", "Ga 7.318 12.476 10.834", "Ga 2.961 1.169 4.753", "Ga 8.707 2.692 6.251", "Ga 0.364 4.594 12.095", "Ga 0.378 12.837 12.742", "Zn 1.347 4.238 5.487", "Zn 4.676 1.266 2.263", "Zn 9.918 11.293 8.944", "Zn 10.607 2.945 11.094", "Zn 8.652 11.291 4.157", "Zn 5.407 2.258 11.785", "Zn 2.272 2.849 0.793", "Zn 6.331 4.986 7.618", "Zn 12.557 7.407 0.740", "Zn 7.620 4.450 3.708", "Zn 10.360 3.427 3.399", "Zn 0.696 1.142 6.997", "O 7.748 5.948 8.735", "O 12.364 11.755 11.551", "O 8.221 12.980 12.434", "O 2.924 9.026 3.979", "O 1.005 9.406 10.360", "O 6.000 8.592 0.901", "O 13.071 9.135 12.960", "O 6.052 0.670 10.657", "O 7.098 10.644 10.886", "O 1.776 7.134 12.034", "O 6.213 2.986 7.428", "O 0.886 11.726 8.801", "O 11.626 3.731 7.814", "O 2.614 7.348 8.960", "O 6.546 0.829 2.017", "O 2.410 3.636 9.501", "O 3.673 2.849 5.193", "O 6.469 2.998 0.091", "O 1.679 1.311 3.494", "O 11.379 10.027 8.894", "O 11.511 7.662 4.807", "O 6.810 10.538 7.634", "O 6.582 6.207 5.976", "O 12.794 7.932 8.057", "O 0.238 2.574 5.598", "O 2.665 11.156 11.686", "O 9.883 12.947 4.290", "O 7.984 10.783 2.282", "O 0.246 5.318 10.295", "O 9.198 11.260 6.885", "O 5.636 4.681 3.494", "O 9.323 2.717 9.536", "O 11.934 10.646 5.968", "O 3.607 10.755 8.858", "O 9.050 0.438 1.796", "O 1.031 11.579 0.912", "O 8.617 4.328 6.947", "O 8.531 8.079 2.386", "O 10.713 11.133 1.134", "O 0.535 1.740 8.779", "O 3.510 12.998 1.536", "O 12.865 12.626 3.126", "O 8.930 5.747 4.302", "O 12.672 0.157 5.651", "O 3.603 1.591 12.135", "O 4.067 8.240 6.614", "O 1.348 7.429 5.770", "O 7.303 12.703 4.975", "O 7.406 5.521 1.223", "O 1.159 5.123 7.171", "O 1.825 4.388 3.682", "O 10.741 0.804 10.690", "O 2.280 0.283 6.191", "O 8.392 12.684 9.287", "O 10.086 10.093 3.658", "O 11.160 8.404 1.815", "O 0.582 6.844 2.261", "O 10.288 2.784 5.223", "O 7.055 7.919 11.508", "O 11.059 12.940 8.267", "O 3.557 0.798 8.998", "O 10.893 5.077 2.389", "O 0.448 3.862 1.130", "O 11.748 2.071 2.871", "O 9.586 6.464 12.857", "O 11.699 0.384 0.402", "O 9.970 10.761 10.972", "O 12.348 4.984 4.955", "O 4.453 5.359 8.070", "O 8.829 8.505 9.688", "O 11.562 7.756 10.601", "O 5.192 3.284 10.175", "O 4.172 6.076 0.842", "O 7.209 9.963 4.898", "O 4.202 5.856 10.939", "O 0.012 9.759 3.585", "O 1.112 1.188 0.812", "O 1.115 0.412 11.174", "O 9.107 8.338 6.808", "O 4.265 10.916 6.126", "O 4.687 0.611 4.287", "O 8.764 9.333 13.067", "O 3.729 5.684 5.043", "O 12.510 3.019 11.736", "O 12.248 5.855 12.778", "O 9.935 2.924 13.053", "O 10.365 4.919 10.597", "O 5.345 7.565 3.266", "O 5.619 8.043 9.194", "O 10.599 6.271 7.483", "O 5.167 10.661 2.951", "O 7.427 2.587 4.855", "O 3.178 9.088 1.307", "O 3.935 3.155 2.051", "O 2.330 11.671 3.478", "O 8.955 1.092 7.109", "O 5.503 11.544 12.908", "O 1.577 10.379 6.334", "O 3.969 8.713 11.451", "O 2.214 4.248 12.399", "O 8.600 3.196 2.468", "O 5.555 0.300 7.156"], "greatest_shear_stress_from_being_held_cubic_GPa": 1.3}, "network_in_r²SCAN": {"percent_of_atoms_by_their_number_of_bonds": {"In": {"4": 6, "5": 44, "6": 50}, "Ga": {"4": 67, "5": 25, "6": 8}, "Zn": {"4": 67, "5": 33}, "O": {"3": 54, "4": 45, "5": 1}}, "bonds'_quartiles_Å": {"In–O": [2.104, 2.158, 2.226], "Ga–O": [1.844, 1.878, 1.944], "Zn–O": [1.959, 2.021, 2.076]}, "percent_of_linked_polyhedra_that_share": {"a corner": 78, "an edge": 21, "a face": 1}, "radius_of_a_cell's_widest_void_to_the_nuclei_Å": 2.8, "Bragg_strength": 0.13, "percent_of_crystal-like_atoms": 0, "mean_Bader_charges_e": {"In": 1.95, "Ga": 1.94, "Zn": 1.32, "O": -1.3}}, "edge_states_in_HSE06": {"highest_filled": {"atoms_that_it_is_spread_over": 7, "percent_on": {"In": 3, "Ga": 2, "Zn": 12, "O": 84}}, "lowest_empty": {"atoms_that_it_is_spread_over": 150, "percent_on": {"In": 31, "Ga": 11, "Zn": 7, "O": 52}}}, "warnings_on_these_values": ["permittivities: soft_polar_mode"], "values": {"gap, in eV": {"r²SCAN": 1.1, "TASK": 2.01, "HSE06": 2.18, "HISS": 3.07, "DD-PBE0": 3.04, "DD-RSH-CAM": 3.84, "G₀W₀ on r²SCAN": 2.67}, "valence edge against a reference at the O atoms, in eV": {"r²SCAN": -10.03, "TASK": -10.51, "HSE06": -10.84, "HISS": -11.82, "DD-PBE0": -11.37, "DD-RSH-CAM": -12.2}, "conduction edge against a reference at the O atoms, in eV": {"r²SCAN": -8.93, "TASK": -8.51, "HSE06": -8.66, "HISS": -8.76, "DD-PBE0": -8.33, "DD-RSH-CAM": -8.36}, "electron's effective mass, in m₀": {"r²SCAN": 0.228, "TASK": 0.284, "HSE06": 0.251}, "optical permittivity ε∞": {"r²SCAN": 4.13, "DD-PBE0": 3.73}, "ions' part of the static permittivity": {"r²SCAN": 10.0}, "density, in g/cm³": {"r²SCAN": 6.11}, "mean In–O bond, in Å": {"r²SCAN": 2.175}, "mean Ga–O bond, in Å": {"r²SCAN": 1.898}, "mean Zn–O bond, in Å": {"r²SCAN": 2.032}, "mean number of bonds of In": {"r²SCAN": 5.44}, "mean number of bonds of Ga": {"r²SCAN": 4.42}, "mean number of bonds of Zn": {"r²SCAN": 4.33}, "mean number of bonds of O": {"r²SCAN": 3.47}}, "ageing_in_r²SCAN": {"trials": 378, "of_which_lowered_the_cell": 0, "lower_forms_taken": 0, "each_cell's_fall_in_energy_eV": [0.0], "like_trials_afterwards_at_random_sites": 24, "falls_of_over_0.04_eV_in_those": []}, "note_on_the_runs": "A run of the ageing, or of its test, holds dozens to hundreds of relaxations, of which only the longest gives the steps and atoms below. A figure in a warning there is one run's.", "run_times": ["anneals by molecular dynamics, and relaxations with a learned potential, and not DFT, 7 runs (174 atoms): 110 to 1,109 s each on one shared H100.", "r²SCAN relaxation of the atoms and the volume, in our DFT code (174 atoms): 40 s on 16 vCPUs (AMD EPYC).", "r²SCAN relaxations that age the cell, in our DFT code, 2 runs (173 atoms): 342 to 1,214 s each on one H200.", "permittivities by perturbation theory, in r²SCAN and then DD-PBE0, in our DFT code (174 atoms): 187 s on one H200.", "single points in r²SCAN, TASK, HSE06, HISS, DD-PBE0, DD-RSH-CAM, with the search for lower states, in our DFT code (174 atoms): 218 s on one H200.", "G₀W₀ on r²SCAN, in our DFT code (174 atoms): 47 s on one H200.", "effective masses by perturbation theory, in r²SCAN, TASK and HSE06, in our DFT code (174 atoms): 25 s on one H200.", "r²SCAN relaxations that test the cell's ageing, in our DFT code (173 atoms): 96 s on one H200."]}